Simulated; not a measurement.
{"formula": "Y2B5", "space_group": "P2_1/c", "property": "surface energy and work function", "of": {"face": "(1 1 1)", "termination": "2 B, with 3 Y at 0.16 Å beneath it as cut"}, "method": {"name": "r²SCAN on a slab", "program": "dft", "known_error": "In our r²SCAN tests, work functions were 0.2 eV too low on average and up to 0.7 (37 faces of 16 crystals), and five elements' mean surface energies within 21% of measurement; compounds' are untested."}, "notes": ["The surface stress is rough: in our test on one face of a metal, it went from 0.8 to 1.9 N/m with the mesh and the thickness.", "The slab is bare and stoichiometric. A learned potential (PET-OMat) chose its cut and starting positions, from which r²SCAN relaxed it. A reconstruction may have been missed, and no other thickness was tried."], "structure": {"cell": {"a": 7.09, "b": 7.105, "c": 7.13, "beta": 103.27}, "sites": [["Y", "4e", 0.2312, 0.1922, 0.1255], ["Y", "4e", 0.2415, 0.6853, 0.2532], ["B", "4e", 0.0742, 0.5103, 0.9248], ["B", "4e", 0.3141, 0.5018, 0.9592], ["B", "4e", 0.4964, 0.1733, 0.4605], ["B", "4e", 0.4965, 0.5383, 0.8262], ["B", "4e", 0.5015, 0.0898, 0.9105]], "relaxed_in": "r²SCAN", "starting_structure": "a guess, made by putting other elements into another crystal's structure, and relaxing or resizing it with learned potentials", "slab": {"atoms": 84, "thickness_A": 11.2, "surface_cell": {"a": 10.04, "b": 10.07, "gamma": 112.6}}}, "values": {"surface_energy_J_per_m2": 1.6, "work_function_eV": 2.72, "tensile_surface_stress_averaged_over_directions_N_per_m": 1.4, "outer_atoms_move_out_from_slab_middle_A": {"B": -0.14}}, "ground_state": {"method": "r²SCAN", "program": "dft", "energy_above_hull_meV_per_atom": 0, "magnetic_order": "none"}, "notes_on_the_results": {"notes": ["The cut breaks 27.9 Y–B (2.60 to 2.99 Å), 12.9 B–B (1.78 to 1.81 Å) and 12.9 Y–Y (3.62 to 3.68 Å) bonds per nm², for the two new faces together."]}, "run_times": {"this_property": ["The learned potential PET-OMat, first guess at the structure, which DFT may not use (28 atoms): 13 s on 4 vCPUs (AMD EPYC).", "The learned potential PET-OMat, screening and relaxations of candidate slabs, 3 runs (at most 112 atoms): from 2.2 min (1 face) to 5.9 min (12 faces) on 16 vCPUs (AMD EPYC), summing to 10 min.", "r²SCAN relaxation in a fixed cell, 5 runs (cell with vacuum): from 78 s (56 atoms, 36 k-points, 6 steps) to 2.4 min (112 atoms, 18 k-points, 7 steps) on 16 vCPUs (AMD EPYC), summing to 8.3 min.", "r²SCAN single point, 9 runs: from 33 s (28 atoms, 640 k-points) to 2.1 min (112 atoms, 32 k-points, cell with vacuum) on 16 vCPUs (AMD EPYC), summing to 11 min.", "Together these used 7.9 vCPU-hours.", "These runs were for 5 cuts of its faces together."]}}